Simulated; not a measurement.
{"property": "binding energies and charge levels of a defect pair", "host": "α-quartz SiO₂", "formula": "SiO2", "space_group": "P3_221", "defect": "As on a site of Si next to C on a site of Si", "symbol": "As_Si–C_Si", "method": "The defects' values and the gaps are calculated by DFT, and not measured. The main ones are the hybrid HSE06's, with PBE0's and r²SCAN's beside them where those were obtained. The program is the DFT code, a plane-wave PAW code, at 420 eV, with one mean-value k-point in each supercell. In every functional the cell is held at r²SCAN's lattice, and the host's sites and the distances between them are r²SCAN's. At each charge r²SCAN relaxed many starts in the small cell (sites, bonds made or broken, spins and random moves), and the best of those in the main cell. HSE06 then relaxed the best few at the charges that might be stable, with further starts where a carrier might settle on one atom. PBE0, whose gap is wider, relaxed HSE06's lowest states again. Charged cells have Kumagai and Oba's correction (Phys. Rev. B 89, 195205), by our own code, with the static permittivity. Band edges are the perfect crystal's in the same functional, a hybrid's from a coarse mesh plus r²SCAN's change to a fine one, and they aren't shifted to the measured gap. As a check of the size, r²SCAN's lowest structures were relaxed again in the large cell. There is no spin–orbit coupling, dispersion term or vibrational energy. Each run's spin is collinear and fixed. Open shells with no net spin were tried only on dangling bonds in a covalent crystal, or where some moments had turned over by themselves. Holes on separate anions were mostly tried only with parallel spins, so their net spin is undecided.", "known_error": "Against 60 measured levels of pairs, most of them in Si and none a deep one in an oxide, this method's HSE06 missed by 0.09 eV on average and by at most 0.42, so close levels or spins may be in the wrong order, and 14 of the 60 came out metastable or at or beyond a band's edge. Against 18 measured binding energies HSE06 missed by 0.21 eV on average and by at most 0.74, nearly always binding too strongly. Other functionals' values weren't checked against measurements. Levels in wide-gap oxides and nitrides are probably less sure, since they move with the share of exact exchange. The large cell moved about 95% of r²SCAN's levels and bindings by 0.09 eV or less, though it tends to move a layered host's further. Searching 61 defects again, with three times the random moves, found a lower state in HSE06 for 5 of them, by 0.2 to 0.5 eV, and at 7 of 183 stable charges.", "definitions": "The two parts are nearest neighbours of their kinds of site, and an interstitial lies beside its partner or on an atom beside it. A binding energy is the separate parts' energy less the pair's, so it's positive where they attract. At a fixed charge the parts share it in the cheapest way that their counted states allow, which may leave a hole (h⁺) or an electron (e⁻) to the crystal. At a given Fermi level each has its own stable charge, and electrons come and go at that level. A neutral defect is the lowest of its neutral state and its charged ones with their carriers given to the crystal, at the band's edge or self-trapped. Each charge has the lowest sites, shape and spin that were found for it, so a level may join states on unlike sites. Levels are thermodynamic. Stable charges, structures and unlabelled values are HSE06's. A level at or just beyond an edge is of a localised state, and may lie inside the real gap, above all where HSE06's is too narrow. Another functional's values are for the same charges, from its own valence band, and may lie outside its own gap. They're left out where no such state was obtained in it, or its lowest isn't counted. A state isn't counted if a carrier has over 30% of its weight spread on the far half of the atoms, so shallow, hydrogen-like levels are missing, and such a donor or acceptor shows as charged across the gap. Nor is one in which the host breaks down at an extreme charge, by joining its anions with more holes than the parts bring or by further atoms leaving their sites, though most that have a milder charge's shape do count, as do most pairs with v_O at +2. Such states weren't searched in full. A state's energy is its cell's less the perfect cell's, with its electrons exchanged at the valence band's top and no reservoir for its atoms. Its nearest atoms are in Å from its middle. An atom's moment is the spin in its share of the cell, which can be a neighbour's dangling bond's. A small v is a vacancy.", "notes_with_values_in_HSE06_unless_they_name_another_method": ["Some of these results are doubtful; see the notes after them."], "band_gap_eV": {"HSE06": 7.78, "PBE0": 8.55, "r2SCAN": 6.6}, "binding_energies": {"at_fixed_charge": [{"reaction": "As_Si(+1) + C_Si(0) → As_Si–C_Si(+1)", "binding_eV": {"HSE06": 0.4, "PBE0": 0.41, "r2SCAN": 0.54, "r2SCAN_in_the_large_cell": 0.49}}, {"reaction": "As_Si(-1) + C_Si(0) → As_Si–C_Si(-1)", "binding_eV": {"HSE06": 1.47, "PBE0": 1.47, "r2SCAN": 1.43, "r2SCAN_in_the_large_cell": 1.35}}], "by_fermi_level_in_HSE06": [{"fermi_level": "the valence band's top", "reaction": "As_Si(+1) + C_Si(+1) + e⁻ → As_Si–C_Si(+1)", "doubt": "Undecided, since in HSE06 it would move by -0.6 eV with the rearranged states that aren't counted.", "binding_eV": {"HSE06": -0.4}}, {"fermi_level": "mid-gap", "reaction": "As_Si(+1) + C_Si(0) + 2 e⁻ → As_Si–C_Si(-1)", "binding_eV": {"HSE06": 0.47}}, {"fermi_level": "the conduction band's bottom", "reaction": "As_Si(-1) + C_Si(-2) → As_Si–C_Si(-1) + 2 e⁻", "doubt": "Undecided, since in HSE06 it would move by -0.5 eV with the rearranged states that aren't counted.", "binding_eV": {"HSE06": 1.14}}], "between_neutral_defects_in_HSE06": {"binding_eV": {"HSE06": 0.65}, "with_their_carriers_in_the_crystal": []}}, "stable_charges_in_HSE06": [1, -1], "charge_transition_levels": [{"transition": "(+1/-1)", "above_valence_band_eV": {"HSE06": 3.86, "PBE0": 4.25, "r2SCAN": 3.02, "r2SCAN_in_the_large_cell": 3.04}, "below_conduction_band_in_HSE06_eV": 3.93}], "levels_of_metastable_charges_between": [{"transition": "(+1/0)", "above_valence_band_eV": {"HSE06": 4.2, "r2SCAN": 3.31}, "below_conduction_band_in_HSE06_eV": 3.58}, {"transition": "(0/-1)", "above_valence_band_eV": {"HSE06": 3.51, "r2SCAN": 2.73}, "below_conduction_band_in_HSE06_eV": 4.27}], "parts_alone": {"As_Si": {"stable_charges_in_HSE06": [1, -1], "charge_transition_levels": [{"transition": "(+1/-1)", "above_valence_band_eV": {"HSE06": 4.39, "PBE0": 4.78, "r2SCAN": 3.46, "r2SCAN_in_the_large_cell": 3.47}, "below_conduction_band_in_HSE06_eV": 3.39}], "levels_of_metastable_charges_between": [{"transition": "(+1/0)", "above_valence_band_eV": {"HSE06": 4.45, "PBE0": 4.84, "r2SCAN": 3.43, "r2SCAN_in_the_large_cell": 3.41}, "below_conduction_band_in_HSE06_eV": 3.34}, {"transition": "(0/-1)", "above_valence_band_eV": {"HSE06": 4.33, "PBE0": 4.72, "r2SCAN": 3.5, "r2SCAN_in_the_large_cell": 3.53}, "below_conduction_band_in_HSE06_eV": 3.45}]}, "C_Si": {"stable_charges_in_HSE06": [1, 0, -2], "charge_transition_levels": [{"transition": "(+1/0)", "above_valence_band_eV": {"HSE06": 0.8, "PBE0": 1.2, "r2SCAN": 0.06, "r2SCAN_in_the_large_cell": 0.04}, "below_conduction_band_in_HSE06_eV": 6.98}, {"transition": "(0/-2)", "above_valence_band_eV": {"HSE06": 7.62, "PBE0": 8.01, "r2SCAN": 6.61, "r2SCAN_in_the_large_cell": 6.65}, "below_conduction_band_in_HSE06_eV": 0.16}], "levels_of_metastable_charges_between": [{"transition": "(-1/-2)", "above_valence_band_eV": {"HSE06": 7.36, "PBE0": 7.76, "r2SCAN": 6.46, "r2SCAN_in_the_large_cell": 6.46}, "below_conduction_band_in_HSE06_eV": 0.42}]}}, "states": [{"method": "HSE06", "charge": 2, "stable_for_fermi_levels_eV": null, "net_spin_μB": 1, "structure": "One As lies on a 4-fold site of Si, with 4 O at 1.65 to 1.73 Å. One C lies 0.72 Å from a 4-fold site of Si, with 3 O at 1.27 to 1.28 Å. Those two atoms are 3.99 Å apart. Its largest moments, in μB, are 0.93 on O.", "energy_eV": {"HSE06": -3826.121}, "of_which_Kumagai_Oba_correction_eV": 1.424}, {"method": "HSE06", "charge": 1, "stable_for_fermi_levels_eV": [0.0, 3.86], "net_spin_μB": 0, "structure": "One As lies on a 4-fold site of Si, with 4 O at 1.60 to 1.71 Å. One C lies 0.68 Å from a 4-fold site of Si, with 3 O at 1.27 to 1.28 Å. Those two atoms are 3.70 Å apart.", "energy_eV": {"HSE06": -3826.405}, "of_which_Kumagai_Oba_correction_eV": 0.346, "nearest_atoms": ["As -1.44 0.24 -1.13", "C 1.44 -0.24 1.13", "O 2.37 -0.32 0.27", "O 0.78 -1.30 1.38", "O 1.23 0.80 1.85", "O 0.04 0.57 -0.63", "O -2.26 1.59 -1.74", "O -2.47 -0.36 0.08", "O -1.55 -0.95 -2.35"], "next_state_found": {"method": "HSE06", "higher_by_eV": {"HSE06": 0.11}, "net_spin_μB": 0, "structure": "One As lies on a 4-fold site of Si, with 4 O at 1.61 to 1.70 Å. One C lies 0.74 Å from a 4-fold site of Si, with 3 O at 1.27 to 1.28 Å. Those two atoms are 3.70 Å apart."}}, {"method": "HSE06", "charge": 0, "stable_for_fermi_levels_eV": null, "net_spin_μB": 1, "structure": "One As lies 0.41 Å from a 4-fold site of Si, with 4 O at 1.73 to 1.91 Å. One C lies 0.31 Å from a 4-fold site of Si, with 4 O at 1.37 to 1.40 Å. Those two atoms are 2.96 Å apart. Its largest moments, in μB, are 0.38 on As, 0.27 on O and 0.20 on O.", "energy_eV": {"HSE06": -3822.204}, "of_which_Kumagai_Oba_correction_eV": 0}, {"method": "HSE06", "charge": -1, "stable_for_fermi_levels_eV": [3.86, 7.78], "net_spin_μB": 0, "structure": "One O lies between the sites, with 1 C at 1.36 Å, 1 Si at 1.81 Å and 3 O at 2.09 to 2.29 Å. One As lies 0.44 Å from a 4-fold site of Si, with 3 O at 1.77 to 1.81 Å. One C lies 0.63 Å from a 4-fold site of Si, with 4 O at 1.36 to 1.43 Å. A 2-fold site of O is empty, 1.43 Å from the O, 1.32 Å from the As and 2.15 Å from the C.", "energy_eV": {"HSE06": -3818.692}, "of_which_Kumagai_Oba_correction_eV": 0.316, "nearest_atoms": ["O -0.08 0.48 0.77", "As 1.11 -0.25 -1.32", "C -1.41 0.20 0.78", "O -1.84 1.08 1.74", "O -1.65 -1.15 1.06", "O -2.00 0.45 -0.49", "O 0.77 1.36 -1.98", "O 2.72 0.26 -0.73", "O 1.65 -0.91 -2.91", "Si -0.27 1.83 1.96"], "next_state_found": {"method": "HSE06", "higher_by_eV": {"HSE06": 0.1}, "net_spin_μB": 0, "structure": "One O lies between the sites, with 1 C at 1.36 Å, 1 Si at 1.81 Å and 3 O at 2.09 to 2.29 Å. One C lies 0.61 Å from a 4-fold site of Si, with 4 O at 1.36 to 1.43 Å. One As lies 0.41 Å from a 4-fold site of Si, with 3 O at 1.78 to 1.80 Å. A 2-fold site of O is empty, 1.45 Å from the O, 2.13 Å from the C and 1.33 Å from the As."}}, {"method": "HSE06", "charge": -2, "stable_for_fermi_levels_eV": null, "net_spin_μB": 1, "structure": "One O lies between the sites, with 1 C at 1.35 Å, 1 Si at 1.79 Å and 3 O at 2.09 to 2.28 Å. One As lies 0.70 Å from a 4-fold site of Si, with 2 O at 1.82 to 1.84 Å. One C lies 0.70 Å from a 4-fold site of Si, with 4 O at 1.35 to 1.42 Å. A 2-fold site of O is empty, 1.46 Å from the O, 1.26 Å from the As and 2.22 Å from the C. Its largest moments, in μB, are 0.67 on As.", "energy_eV": {"HSE06": -3810.557}, "of_which_Kumagai_Oba_correction_eV": 1.3}, {"method": "HSE06", "charge": -3, "stable_for_fermi_levels_eV": null, "net_spin_μB": 0, "structure": "One O lies between the sites, with 1 C at 1.27 Å, 1 Si at 1.81 Å and 1 O at 2.07 Å. One As lies 0.89 Å from a 2-fold site of O, with 3 O at 1.78 to 2.08 Å and 1 C at 2.22 Å. One C lies 0.95 Å from a 2-fold site of O, with 2 O at 1.27 to 1.30 Å and 1 As at 2.22 Å. A 4-fold site of Si is empty, 2.13 Å from the O, 1.93 Å from the As and 1.41 Å from the C. A 4-fold site of Si is empty, 3.63 Å from the O, 1.19 Å from the As and 3.09 Å from the C. The two empty sites are 3.06 Å apart.", "energy_eV": {"HSE06": -3802.594}, "of_which_Kumagai_Oba_correction_eV": 2.991}], "search": {"charges_tried": [-3, -2, -1, 0, 1, 2, 3], "r2SCAN_relaxations_in_the_small_cell": 388, "r2SCAN_relaxations_in_the_main_cell": 47, "HSE06_relaxations": 22}, "host_crystal": {"lattice": "relaxed in r²SCAN", "primitive_cell_Å": ["4.9208 0.0000 0.0000", "-2.4604 4.2615 0.0000", "0.0000 0.0000 5.4165"], "atoms_Å": ["Si 2.3079 0.0000 3.6110", "Si -1.1539 1.9987 1.8055", "Si 1.3064 2.2628 0.0000", "O -1.0889 3.1153 2.9720", "O 0.3069 1.7608 1.1665", "O 0.7820 3.6469 4.7775", "O 3.2424 0.6146 2.4444", "O 1.3715 1.1462 4.2499", "O 2.7673 2.5007 0.6389"], "static_permittivity_in_r2SCAN_xx_yy_zz": [4.4, 4.4, 4.6], "supercells": {"small": {"atoms": 72, "nearest_image_Å": 10.1}, "main": {"atoms": 144, "nearest_image_Å": 13, "matrix": [[-2, 1, 0], [-2, -3, 0], [2, 1, 2]], "k_point": [0.23, -0.23, -0.25]}, "large": {"atoms": 288, "nearest_image_Å": 16.9}}}, "notes_on_the_results": {"notes_with_values_in_HSE06_unless_they_name_another_method": ["As_Si–C_Si(-1) has more of the host's atoms off their sites than at +1, so its further carriers may be held by the rearranged host as much as by the defect.", "C_Si(-2) has more electrons than such parts usually hold, near the conduction band, so some may be the host's own.", "C_Si(-2) has a state in which atoms of the host have left their sites, which isn't counted, whether the host or a guest holds the further electrons. It would lie under the more positive charges for a Fermi level above 7.39 eV. The state that is given lies 0.45 eV above it.", "C_Si(+2) has a state in which atoms of the host have joined or left their sites, which isn't counted, whether the host or a guest holds the further holes. It would lie under the less positive charges for a Fermi level below 0.59 eV."]}, "run_times": ["search of many r²SCAN relaxations, four at a time, in the small cell, 10 runs (72 atoms): 552 to 2,006 s each on 16 vCPUs (AMD EPYC, Intel Xeon).", "r²SCAN relaxation, in the main cell, 48 runs: 29 to 256 s each on 8 vCPUs (AMD EPYC, Intel Xeon).", "HSE06 band edges, in the primitive cell (9 atoms): 14 s on 32 vCPUs (AMD EPYC).", "r²SCAN band edges, in the primitive cell, 2 runs (9 atoms): 5 to 16 s each on 32 vCPUs (AMD EPYC).", "HSE06 relaxation, in the main cell, 23 runs: 5 to 17 s each on one H100.", "r²SCAN relaxation, in the large cell: 27 s on 32 vCPUs (AMD EPYC).", "r²SCAN relaxation, in the large cell, 2 runs: 6 s each on one H100.", "PBE0 relaxation, in the main cell, 3 runs: 5 to 6 s each on one H100.", "PBE0 band edges, in the primitive cell (9 atoms): 12 s on 32 vCPUs (AMD EPYC)."]}